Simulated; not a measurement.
{"formula": "LaPd6In", "space_group": "P4/mmm", "property": "plasma frequency and Fermi velocity", "method": {"name": "r²SCAN", "program": "The DFT code and BoltzTraP2 26.3.1", "known_error": "In our tests on 28 metals, its plasma frequencies missed the measured ones by 13% in the median and were mostly too high, most of all in the magnets Fe and FeSn, at 1.7 and 2.6 times the measured."}, "notes": ["BoltzTraP2 interpolated the bands from 918 irreducible k-points. The sums over the Fermi surface are at 300 K, without spin–orbit coupling. The plasma frequency is Drude's, unscreened. All electrons are taken to have one mean free path λ, which isn't calculated. Correlations that make electrons heavier are left out."], "values": {"plasma_frequency_eV": 3.07, "rms_fermi_velocity_1e5_m_per_s": 4.03, "resistivity_times_mean_free_path_1e-16_ohm_m2": 26.0, "lowest_plasma_frequency_eV": 3.04, "highest_plasma_frequency_eV": 3.08, "resistivity_times_mean_free_path_along_best_axis_1e-16_ohm_m2": 25.9, "resistivity_times_mean_free_path_along_worst_axis_1e-16_ohm_m2": 26.2}, "structure": {"cell": {"a": 4.143, "c": 8.068}, "sites": [["La", "1a", 0, 0, 0], ["Pd", "1c", 0.5, 0.5, 0], ["Pd", "1d", 0.5, 0.5, 0.5], ["Pd", "4i", 0, 0.5, 0.2656], ["In", "1b", 0, 0, 0.5]], "relaxed_in": "r²SCAN", "starting_structure": "a calculated one from the Alexandria database"}, "ground_state": {"method": "r²SCAN", "program": "dft", "energy_above_hull_meV_per_atom": 19, "magnetic_order": "none"}, "notes_on_the_results": {"notes": ["The plasma frequency is 3.08 eV in the ab plane and 3.04 along c, with a root mean square of 3.07. On their own k-mesh, these sums have 0.38 states per eV and atom at the Fermi level.", "The resistivity times λ is 25.9 × 10⁻¹⁶ Ω m² in the ab plane and 26.2 along c, with a harmonic mean of 26.0."]}, "run_times": {"this_property": ["r²SCAN single point with band energies, 2 runs (8 atoms, 300 k-points): 17 s (bands at 65 k-points) and 22 s (bands at 147 k-points) on 4 vCPUs (AMD EPYC).", "r²SCAN single point with band energies, 5 runs (8 atoms, 300 k-points): from 12 s (bands at 354 k-points) to 17 s (bands at 918 k-points) on 16 vCPUs (AMD EPYC), summing to 71 s.", "BoltzTraP2, band interpolation and Boltzmann transport, 4 runs (8 atoms, 5 bands): from 6 s (65 irreducible k-points) to 13 s (918 irreducible k-points) on 4 vCPUs (AMD EPYC), summing to 35 s.", "Together these used 24 vCPU-minutes."]}}